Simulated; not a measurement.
{"material": "A free film of antipolar orthorhombic (Pbca) Hf0.5Zr0.5O2 with (100) faces, 6 layers of cations thick, at its crystal's own lattice, with 1 × (NH3 taken up) on each face of the cell", "series": ["A free film of antipolar orthorhombic (Pbca) Hf0.5Zr0.5O2 with (100) faces, 6 layers of cations thick, at its crystal's own lattice, with both faces ended alike. What changes is the ending.", "A free film of Hf0.5Zr0.5O2 with faces that come from the fluorite cube's {100}, 6 layers of cations thick, at its crystal's own lattice, with 1 × (NH3 taken up) on each face of the cell. What changes is the phase and its face.", "A free film of a compound in the phase antipolar orthorhombic (Pbca) with (100) faces, 6 layers of cations thick, at its crystal's own lattice, with 1 × (NH3 taken up) on each face of the cell. What changes is the compound.", "A free film of antipolar orthorhombic (Pbca) Hf0.5Zr0.5O2 with (100) faces, 6 layers of cations thick, at its crystal's own lattice, with n × (NH3 taken up) on each face of the cell. What changes is the number n."], "method": "Plane-wave PAW DFT in VASP 6.6.1, with static nuclei and a 600 eV cutoff, on a neutral periodic film of Zr6Hf6O24H6N2 with 14 Å of vacuum and a dipole correction. It was cut from the crystal's r²SCAN+rVV10 structure (indexed on a cell of 10.023, 5.238 and 5.063 Å at 90.0°, 90.0° and 90.0°), with a face of 5.063 × 5.238 Å at 90.0°. Hf and Zr fill alternate planes, which cross the film. Energies are on a 2×2 k-mesh that is shifted off Γ. Levels are on a 2×2 one with Γ, which can miss a band's edge, and so are HSE06's energies, as differences from r²SCAN+rVV10's. One-shot HSE06 is HSE06's energy and levels on r²SCAN+rVV10's orbitals, without self-consistency. There is no vibrational energy, substrate or electrode. The learned potential PET-MAD, with an electrostatic term of ours, relaxed 483 arrangements of a face on 1 cut of the crystal, with the inside held, and then 32 whole films. It also relaxed 6 starts made from the forms that like films take at another thickness or strain, in a smaller cell or in a like compound, or from its own with Hf and Zr exchanged. With steps from PET-MAD, r²SCAN+rVV10 relaxed 4 structures, and this is the lowest that keeps the phase. The others ended +0.14, +0.17 and +0.17 eV from it. No larger cell was searched, and no other phase unless this film or a like one fell into it. Every atom was free, with no symmetry. The other functionals' values are single points on that structure and on its crystal's. By our own marks, a film keeps its phase if at most a twentieth of its middle layers' bonds break, as few are new, and as vectors they lie within 0.35 Å of the crystal's on average. A bond that moves by over 1.2 Å counts as broken.", "known_errors": ["r²SCAN+rVV10's adsorption energies of water, with no vibrations, against 10 heats measured on oxides' powders: 39% off on average (our mark is 25%), and 10 are too large in size; the changes between them are 59% off (mark 50%), and 26 of 33 go the right way. This missed our marks.", "r²SCAN+rVV10's adsorption energies of water and ammonia, with no vibrations, against 6 from thermal desorption off single faces of TiO2 and MgO: 24% off on average (our mark is 25%), and 5 are too large in size; the changes between them are 40% off (mark 50%), and 6 of 6 go the right way. This met our marks.", "r²SCAN+rVV10's surface energies with water, against 7 measured on powders: 62% off on average (our mark is 25%), and 0 are too large in size; the changes between them are 92% off (mark 50%), and 13 of 17 go the right way. This missed our marks.", "The crystals' ionisation energies in HSE06, one-shot or self-consistent, against 9 from photoemission on oxides and GaN: 7% off on average (our mark is 10%), and 3 are too large in size; the changes between them are 71% off (mark 50%), and 24 of 27 go the right way. This missed our marks.", "A search with twice the effort, from another seed, found a lower form, by over 0.02 J/m², in 3 of 34 films with an ending or moved ions that keep their phase. The largest gain was 0.09 J/m², or 8% of their mean surface energy.", "The records give the forms so found, but a film with no such start may have missed as much.", "With hydrogen on the faces, the levels depend on which of several nearly tied arrangements is lowest. In 33 of our first 94 watered films with several forms, those within 0.1 eV of each other differed by over 0.5 eV in the vacuum's step, and by up to 1.9 eV, or 30% of an ionisation energy.", "In PBEsol, Quantum ESPRESSO's energies for each area differ from VASP's by 1.1% on average, in 82 of our bare films.", "On average over the 306 of our bare Hf0.5Zr0.5O2 films that had both, one-shot HSE06 differs from self-consistent HSE06 by 0.2% in the energy for each area, +0.05 eV (+0.6%) in the ionisation energy and +0.13 eV (+2.4%) in the gap."], "doubts": ["Some of these results are doubtful; see the notes after them."], "thickness_at_the_crystal's_density_nm": 1.5, "r²SCAN+rVV10_phase": "Of the 40 bonds that its middle has as cut, it has broken 0, and it has made 0 new. As vectors they lie 0.02 Å from the crystal's. The coordination there is 6.9. So it keeps its phase.", "energies": {"about": "The film's energy over that of its crystal and the gases, for the area of its two faces, so it's their mean. The cell takes up 2 NH3, as free molecules at 0 K.", "surface_energy_J_per_m2": {"r²SCAN+rVV10": 1.226, "r²SCAN": 1.081, "PBEsol": 0.925, "LDA": 0.923, "one-shot HSE06": 1.033, "HSE06": 1.026, "spread_as_percent_of_the_main_value": 25}, "the_compound's_usual_phase": "monoclinic (P2₁/c)", "the_film's_energy_over_that_phase's_crystal_and_the_gases_meV_per_cation": {"r²SCAN+rVV10": 359.8, "r²SCAN": 339.2, "PBEsol": 296.0, "LDA": 281.6, "one-shot HSE06": 339.7, "HSE06": 338.5}, "its_own_crystal's_part_of_that_meV_per_cation": {"r²SCAN+rVV10": 21.6, "r²SCAN": 40.9, "PBEsol": 40.9, "LDA": 26.8, "one-shot HSE06": 54.8, "HSE06": 55.4}, "coverage": "3.77 × (NH3 taken up) per nm²", "energy_of_the_change_from_the_bare_film_eV": {"for": "each (NH3 taken up)", "r²SCAN+rVV10": -1.669, "r²SCAN": -1.497, "PBEsol": -1.498, "LDA": -1.867, "one-shot HSE06": -1.35, "HSE06": -1.353, "methods_agree_on_the_sign": "yes"}}, "r²SCAN+rVV10_stress": {"about": "The film's stress beyond its crystal's, as the mean of its two faces. It's positive where a face would shrink, and x is along the cell's first axis.", "surface_stress_N_per_m": {"xx": -2.24, "yy": 0.35, "xy": 0.56}}, "levels_eV": {"the_top's_vacuum_over_the_bottom's": {"r²SCAN+rVV10": -0.02, "r²SCAN": -0.02, "PBEsol": -0.01, "LDA": -0.01, "HSE06": -0.03}, "about_the_edges": "Against the vacuum beside each face. The film's own edges are its last filled and first empty levels, wherever in the film they lie. The crystal's edges are those of the bulk, placed by the mean potential at the middle layers' cations, so they leave out surface states and confinement.", "the_film's_own_edges": {"r²SCAN+rVV10": {"top": {"ionisation_energy": 5.43, "electron_affinity": 1.18}, "bottom": {"ionisation_energy": 5.45, "electron_affinity": 1.2}, "gap": 4.25}, "one-shot HSE06": {"top": {"ionisation_energy": 6.18, "electron_affinity": 0.71}, "bottom": {"ionisation_energy": 6.2, "electron_affinity": 0.73}, "gap": 5.47}, "HSE06": {"top": {"ionisation_energy": 6.12, "electron_affinity": 0.77}, "bottom": {"ionisation_energy": 6.15, "electron_affinity": 0.8}, "gap": 5.35}}, "the_crystal's_edges": {"r²SCAN+rVV10": {"top": {"ionisation_energy": 5.77, "electron_affinity": 1.29}, "bottom": {"ionisation_energy": 5.79, "electron_affinity": 1.31}, "gap": 4.48}, "one-shot HSE06": {"top": {"ionisation_energy": 6.53, "electron_affinity": 0.82}, "bottom": {"ionisation_energy": 6.55, "electron_affinity": 0.84}, "gap": 5.71}, "HSE06": {"top": {"ionisation_energy": 6.49, "electron_affinity": 0.87}, "bottom": {"ionisation_energy": 6.51, "electron_affinity": 0.9}, "gap": 5.62}}, "change_in_the_crystal's_ionisation_energy_from_the_bare_film_as_the_faces'_mean": {"r²SCAN+rVV10": -2.06, "one-shot HSE06": -2.06, "HSE06": -2.09, "methods_agree_on_the_sign": "yes"}}, "r²SCAN+rVV10_structure": {"about": "Coordinations are Hoppe's effective ones, with their weighted bond lengths. An anion's charge is Bader's, with its hydrogens'. A face's anions are those down to 1.2 Å under its outer layer of cations.", "space_group_within_0.05_A": "P1", "its_cut_leaves_two_like_faces": true, "the_crystal": {"coordination": 6.9, "bond_A": 2.141, "bader_charge_e": 2.67, "anions": ["8 O on 3 cations at 2.11 Å, -1.33 e", "8 O on 4 cations at 2.18 Å, -1.34 e"]}, "layers_of_cations_from_the_top": {"coordination": [6.1, 6.8, 6.9, 6.9, 6.8, 6.0], "bond_A": [2.115, 2.138, 2.143, 2.143, 2.138, 2.112], "bader_charge_e": [2.59, 2.66, 2.67, 2.67, 2.66, 2.59]}, "spacings_between_them_A": [2.271, 2.702, 2.309, 2.702, 2.272], "their_changes_from_the_crystal's_percent": [-1.8, 0.1, -0.2, 0.1, -1.8], "each_face's_anions_and_any_foreign_ones_inside": {"top": ["1 NH3 on 1 cation at 2.30 Å, +0.07 e", "2 O on 2 cations at 2.01 Å, -1.27 e", "2 O on 4 cations at 2.22 Å, -1.36 e"], "bottom": ["1 NH3 on 1 cation at 2.34 Å, +0.06 e", "2 O on 2 cations at 2.01 Å, -1.26 e", "2 O on 4 cations at 2.22 Å, -1.36 e"]}, "cell_A": [[5.063, 0.0, 0.0], [0.0, 5.238, 0.0], [0.0, 0.0, 31.9]], "fractional_positions": {"H": "0.2392 0.5810 0.7802; 0.9403 0.5764 0.7601; 0.1293 0.8399 0.7537; 0.8776 0.1593 0.2481; 0.0654 0.4237 0.2419; 0.7725 0.4125 0.2198", "N": "0.1281 0.6431 0.7558; 0.8774 0.3557 0.2452", "O": "0.5918 0.3389 0.7258; 0.0884 0.1379 0.7246; 0.4967 0.7648 0.6685; 0.0007 0.7266 0.6666; 0.9948 0.2530 0.6492; 0.4914 0.2444 0.6488; 0.8691 0.8786 0.5935; 0.3682 0.6285 0.5925; 0.3631 0.1250 0.5677; 0.8668 0.3796 0.5668; 0.0002 0.7592 0.5090; 0.4965 0.7360 0.5089; 0.4927 0.2593 0.4943; 0.9963 0.2360 0.4943; 0.6273 0.8793 0.4366; 0.1285 0.6243 0.4357; 0.1271 0.1252 0.4105; 0.6212 0.3756 0.4101; 0.4975 0.7528 0.3548; 0.9994 0.7428 0.3540; 0.9952 0.2690 0.3365; 0.4923 0.2328 0.3348; 0.9096 0.8659 0.2785; 0.4032 0.6728 0.2772", "Hf": "0.2557 0.4376 0.6952; 0.2439 0.9552 0.6229; 0.2416 0.4607 0.5378; 0.2515 0.9611 0.4656; 0.2493 0.4574 0.3807; 0.2348 0.9416 0.3130", "Zr": "0.7562 0.0603 0.6923; 0.7437 0.5399 0.6222; 0.7418 0.0341 0.5379; 0.7506 0.5347 0.4654; 0.7471 0.0429 0.3808; 0.7376 0.5664 0.3060"}}, "notes_on_the_results": {"doubts": ["The bare film that its change counts from is only metastable, 0.36 J/m² over one that has left the phase, in r²SCAN+rVV10."]}, "run_times": ["a crystal's r²SCAN+rVV10 relaxation in VASP, with steps from PET-MAD, 2 runs (12 to 24 atoms): 255 to 776 s each on 16 vCPUs (AMD EPYC).", "a search of the faces with the learned potential PET-MAD, 5 runs (36 to 44 atoms): 137 to 339 s each on 16 vCPUs (AMD EPYC, Intel Xeon).", "a film's r²SCAN+rVV10 relaxation in VASP, with steps from PET-MAD, 8 runs (36 to 44 atoms): 501 to 891 s each on 16 vCPUs (AMD EPYC, Intel Xeon).", "relaxations with the learned potential PET-MAD, 9 runs (36 to 44 atoms): 32 to 100 s each on 8 vCPUs (AMD EPYC, Intel Xeon).", "a film's single points in VASP, in r²SCAN+rVV10, r²SCAN, PBEsol and the LDA, with Bader's charges by critic2, 2 runs (36 to 44 atoms): 619 to 922 s each on 16 vCPUs (AMD EPYC).", "a film's one-shot HSE06 single point in VASP, after one in r²SCAN+rVV10, 2 runs (36 to 44 atoms): 341 to 617 s each on 16 vCPUs (AMD EPYC, Intel Xeon).", "a film's HSE06 single point in VASP, after one in r²SCAN+rVV10, 2 runs (36 to 44 atoms): 1,711 to 2,217 s each on 32 vCPUs (AMD EPYC, Intel Xeon).", "a crystal's single points in VASP, in r²SCAN+rVV10, r²SCAN, PBEsol and the LDA, with Bader's charges by critic2 (24 atoms): 262 s on 8 vCPUs (Intel Xeon).", "a crystal's one-shot HSE06 single point in VASP, after one in r²SCAN+rVV10, 2 runs (24 atoms): 183 to 281 s each on 16 vCPUs (AMD EPYC, Intel Xeon).", "a crystal's HSE06 single point in VASP, after one in r²SCAN+rVV10, 3 runs (12 to 24 atoms): 929 to 4,930 s each on 32 vCPUs (AMD EPYC).", "a crystal's single points in VASP, in r²SCAN+rVV10, r²SCAN, PBEsol and the LDA, with Bader's charges by critic2, 2 runs (12 to 24 atoms): 322 to 505 s each on 16 vCPUs (AMD EPYC).", "a crystal's one-shot HSE06 single point in VASP, after one in r²SCAN+rVV10 (12 atoms): 210 s on 8 vCPUs (AMD EPYC).", "a molecule's r²SCAN+rVV10 relaxation in VASP, and its single points in the other functionals (4 atoms): 344 s on 16 vCPUs (Intel Xeon)."]}